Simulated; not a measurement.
{"material": "amorphous SiO₂/largely crystalline HfO₂ with an oxide layer of 50% Ga and 50% Sr", "family": "dipole layers between amorphous silica and largely crystalline hafnia", "design": {"dopant": "Sr", "codopant": "Ga", "share": 50}, "added_cations_1e14_per_cm2": {"Ga": 3.63, "Sr": 3.63}, "method": "Learned potentials made this structure. NEP89 quenched the two films, and PET-MAD relaxed them, and then, with every mass set to 25 u, melted the middle of the stack at 5000 K, held it at 3200 K for 4.5 ps, cooled it to 1400 K in 9 ps and then to 100 K, and relaxed it. r²SCAN at 500 eV (PAW, Γ point, dipole correction) then relaxed it for up to 12 steps, towards 0.12 eV/Å. Atoms tagged 0 stayed where the potentials put them, and those tagged 2 moved as one body. The undoped stacks' and crystalline oxides' values were calculated beforehand in the DFT code, with the same PAW files. A threshold shift is the vacuum step of a blank, which is the same stack with a layer of HfO₂, less this stack's.", "check_against_measurements": "This method missed its check: for six elements, differences between mean shifts were 0.32 V off, where 0.25 was allowed and predicting no change gives 0.44. That supports a large change's direction, and not its size. The other quantities are unchecked. No measured shift was compared for Ga. Measured with Sr alone, in other stacks: the most negative of five caps of unknown dose (Kirsch et al., Applied Physics Letters, 2008), whose shifts were 0.25 to 0.6 V in size (Sivasubramani et al., VLSI Symposium 2007).", "limits": "There is no silicon channel, gate metal or fixed charge, and the layer was put at the interface by hand. The potentials have no explicit long-range electrostatics. PET-MAD's energies favour large dipoles more than r²SCAN's do, so it probably exaggerates differences between layers. The slab's free faces can set its gap. The melt's height is fixed by an assumed volume for each oxide, which the added thickness mostly repeats.", "note": "This is one small glass. Its step scatters from glass to glass by 0.6 to 1.2 V, depending on the layer, so only the mean of many is a prediction. A state's shares are as the DFT code divides it among the atoms, and another division would give other shares.", "zero_of_the_shifts": "The blank only adds HfO₂ to HfO₂, which should shift nothing, yet its vacuum step lies 0.26 ± 0.05 V from that of the stack with no layer, for an unknown cause. So the zero of these shifts is unsure by about that much, and those from the blank were mostly more negative than the measured ones.", "threshold_shift_of_all_cells_V": {"mean": -0.615, "standard_error": 0.08, "cells": 128, "mean_from_the_stack_with_no_layer": -0.35}, "r2SCAN": {"vacuum_step_hafnia_less_silica_eV": 0.334, "slab_gap_eV": 3.209, "highest_filled_state_shares": {"O": 0.94, "Si": 0.0, "Hf": 0.02, "Ga": 0.02, "Sr": 0.02}, "lowest_empty_state_shares": {"O": 0.66, "Si": 0.24, "Hf": 0.01, "Ga": 0.05, "Sr": 0.03}, "threshold_shift_V": -2.258, "largest_force_left_eV_per_angstrom": 0.096, "dopants": {"Ga": {"effective_coordination_number": 4.08, "oxygen_bond_angstrom": 1.886, "share_of_its_oxygens_on_Si": 0.33, "share_of_its_oxygens_on_Hf": 0.6}, "Sr": {"effective_coordination_number": 5.02, "oxygen_bond_angstrom": 2.491, "share_of_its_oxygens_on_Si": 0.19, "share_of_its_oxygens_on_Hf": 0.75}}, "Si_O_Si_bridges": 45, "oxygens_on_one_Si": 6, "O_O_bonds": 0}, "structure_from_the_learned_potentials": {"cell_angstrom": [10.5, 10.5, 29.0], "elements": "O O O O O Si O Si O O O O Si O Si O Si O Si O O O O Si O Si Si Si O Si O O O Si O Si Si O Si Si O O Si O O Si O Si O O O O O O O Si Si O O O O Si O O O O O O Si O O Si O O O O Hf O Hf Hf Hf Hf O O O O O O O Hf O O O O O O Hf O Hf Hf O O O O O O Hf O O O O Hf O Hf O O O Hf O Hf O O O O Hf O O O O O Hf Hf Hf O O Hf Hf O O Hf O Hf Hf Hf O O Ga O O O Sr O Sr Sr Sr O O O O Ga Ga Ga", "tags": "111010001010100110011111111010010001111111010010001100111010000001000010112111222221212221211121221211112122112121212222221122122212111112112112111111111111111111", "positions_angstrom": [[6.858, 0.033, 12.58], [2.327, 7.652, 9.941], [5.827, 5.63, 11.764], [7.817, 4.798, 8.111], [10.372, 3.844, 12.319], [1.522, 1.25, 6.36], [5.402, 3.393, 7.854], [4.64, 0.647, 6.491], [2.718, 1.613, 15.903], [2.52, 8.545, 5.54], [4.107, 4.789, 9.878], [1.077, 5.396, 6.84], [4.452, 0.396, 9.629], [9.558, 6.74, 8.072], [8.636, 4.002, 6.954], [9.412, 0.884, 9.108], [2.023, 7.342, 11.495], [3.071, 0.876, 6.246], [10.462, 2.067, 8.713], [1.92, 8.787, 12.277], [0.685, 6.398, 11.8], [7.538, 6.632, 9.928], [4.251, 1.615, 13.527], [9.954, 5.324, 11.638], [3.871, 3.842, 12.244], [0.741, 9.969, 12.546], [4.031, 1.109, 15.106], [1.106, 8.886, 6.257], [8.527, 5.92, 12.255], [4.436, 5.568, 5.859], [0.708, 10.421, 5.797], [0.527, 2.605, 10.143], [4.964, 9.688, 5.857], [10.241, 6.297, 6.652], [1.336, 2.779, 5.754], [6.65, 9.531, 11.37], [4.288, 5.184, 11.436], [7.882, 9.759, 10.331], [4.619, 2.371, 12.114], [9.164, 0.168, 10.514], [3.316, 6.417, 11.987], [9.065, 1.543, 11.589], [2.011, 4.146, 6.387], [10.317, 9.768, 11.19], [1.316, 8.785, 7.884], [4.153, 4.334, 8.338], [6.173, 2.721, 11.867], [5.995, 3.208, 6.329], [0.04, 7.7, 5.874], [4.352, 5.691, 7.479], [9.63, 5.064, 10.077], [4.733, 8.233, 17.238], [7.597, 3.036, 6.224], [9.241, 5.176, 5.985], [2.994, 10.196, 9.458], [0.092, 2.33, 11.685], [7.161, 6.522, 11.502], [9.753, 3.099, 7.695], [6.741, 8.013, 11.988], [5.626, 4.54, 5.464], [3.855, 8.33, 7.779], [4.02, 8.399, 6.149], [4.667, 7.1, 5.413], [5.421, 1.825, 5.725], [1.115, 1.322, 7.905], [5.351, 9.784, 10.431], [2.792, 3.655, 7.74], [5.012, 0.698, 8.075], [2.661, 8.774, 8.801], [3.067, 4.83, 5.345], [0.657, 5.845, 18.142], [8.626, 5.834, 9.04], [5.679, 8.289, 19.659], [3.936, 5.839, 18.123], [2.261, 2.03, 23.654], [6.101, 5.867, 16.129], [3.986, 9.444, 19.538], [5.807, 5.577, 19.927], [7.511, 8.428, 23.227], [2.259, 5.841, 22.132], [0.51, 8.429, 23.23], [0.511, 3.177, 23.229], [7.511, 6.954, 21.839], [0.925, 3.148, 17.748], [0.51, 9.679, 21.645], [6.738, 10.494, 17.816], [0.511, 1.706, 21.839], [5.761, 7.283, 23.653], [0.511, 4.429, 21.647], [5.848, 6.758, 18.15], [9.258, 9.722, 23.6], [2.219, 7.041, 16.106], [2.299, 5.555, 20.066], [9.389, 3.075, 19.425], [9.259, 2.03, 23.653], [0.682, 0.593, 17.905], [4.011, 8.427, 23.23], [7.509, 1.705, 21.839], [5.683, 1.705, 18.352], [5.76, 5.841, 22.131], [3.975, 9.949, 15.168], [2.253, 0.305, 19.962], [2.309, 8.383, 19.012], [9.154, 0.301, 19.763], [2.26, 7.281, 23.655], [7.671, 5.422, 18.144], [5.759, 0.592, 22.129], [9.26, 7.281, 23.655], [5.833, 3.059, 19.858], [10.429, 8.512, 17.638], [4.008, 4.427, 21.648], [0.345, 9.627, 19.375], [7.51, 9.678, 21.643], [9.331, 6.915, 18.387], [4.008, 9.677, 21.646], [7.585, 7.971, 17.931], [2.258, 9.722, 23.603], [2.259, 0.592, 22.13], [0.51, 6.956, 21.84], [9.26, 0.593, 22.128], [5.76, 2.032, 23.654], [5.759, 4.473, 23.605], [5.74, 0.378, 20.033], [9.321, 5.556, 20.022], [7.51, 3.177, 23.23], [4.01, 1.705, 21.84], [9.384, 3.468, 16.194], [4.01, 6.954, 21.843], [7.508, 4.428, 21.646], [2.257, 4.472, 23.606], [7.601, 4.042, 19.621], [9.26, 5.842, 22.13], [7.458, 9.448, 19.468], [7.625, 2.326, 14.393], [6.749, 9.642, 15.248], [2.396, 1.742, 18.262], [4.012, 4.343, 19.556], [9.26, 4.471, 23.603], [4.08, 2.957, 18.016], [9.58, 2.045, 17.593], [5.761, 9.723, 23.602], [0.663, 4.304, 19.546], [7.786, 4.716, 16.276], [4.01, 3.177, 23.231], [7.363, 2.839, 17.73], [1.012, 1.174, 12.398], [7.322, 0.918, 15.53], [5.434, 1.414, 16.009], [0.156, 9.663, 13.982], [9.095, 6.184, 16.119], [4.353, 7.256, 15.02], [4.18, 1.612, 10.698], [8.855, 8.68, 15.567], [1.616, 9.615, 16.029], [0.802, 4.865, 15.924], [8.935, 0.622, 16.35], [9.26, 8.285, 19.868], [2.313, 3.042, 19.836], [4.005, 0.298, 18.029], [7.402, 1.759, 12.734], [2.328, 6.837, 17.964], [5.428, 9.774, 16.544]]}, "structure_after_r2SCAN": {"cell_angstrom": [10.5, 10.5, 29.0], "elements": "O O O O O Si O Si O O O O Si O Si O Si O Si O O O O Si O Si Si Si O Si O O O Si O Si Si O Si Si O O Si O O Si O Si O O O O O O O Si Si O O O O Si O O O O O O Si O O Si O O O O Hf O Hf Hf Hf Hf O O O O O O O Hf O O O O O O Hf O Hf Hf O O O O O O Hf O O O O Hf O Hf O O O Hf O Hf O O O O Hf O O O O O Hf Hf Hf O O Hf Hf O O Hf O Hf Hf Hf O O Ga O O O Sr O Sr Sr Sr O O O O Ga Ga Ga", "tags": "111010001010100110011111111010010001111111010010001100111010000001000010112111222221212221211121221211112122112121212222221122122212111112112112111111111111111111", "positions_angstrom": [[6.795, 0.233, 12.402], [2.359, 7.574, 9.857], [5.831, 5.715, 11.784], [7.817, 4.798, 8.111], [10.408, 3.878, 12.285], [1.522, 1.25, 6.36], [5.402, 3.393, 7.854], [4.64, 0.647, 6.491], [3.061, 1.256, 15.58], [2.52, 8.545, 5.54], [4.146, 4.806, 9.86], [1.077, 5.396, 6.84], [4.461, 0.39, 9.604], [9.558, 6.74, 8.072], [8.636, 4.002, 6.954], [9.393, 0.907, 9.077], [2.065, 7.35, 11.428], [3.071, 0.876, 6.246], [10.462, 2.067, 8.713], [2.068, 8.844, 12.073], [0.702, 6.448, 11.754], [7.533, 6.645, 9.906], [4.407, 1.547, 13.27], [9.975, 5.367, 11.628], [3.919, 3.86, 12.206], [0.883, 9.998, 12.412], [4.382, 0.839, 14.772], [1.106, 8.886, 6.257], [8.544, 5.974, 12.226], [4.436, 5.568, 5.859], [0.708, 10.421, 5.797], [0.548, 2.638, 10.11], [4.964, 9.688, 5.857], [10.241, 6.297, 6.652], [1.336, 2.779, 5.754], [6.661, 9.59, 11.331], [4.321, 5.207, 11.406], [7.936, 9.741, 10.324], [4.718, 2.418, 11.964], [9.196, 0.182, 10.489], [3.327, 6.407, 11.943], [9.122, 1.563, 11.548], [2.011, 4.146, 6.387], [10.416, 9.822, 11.08], [1.316, 8.785, 7.884], [4.153, 4.334, 8.338], [6.247, 2.884, 11.719], [5.995, 3.208, 6.329], [0.04, 7.7, 5.874], [4.352, 5.691, 7.479], [9.633, 5.079, 10.074], [5.28, 7.772, 16.522], [7.597, 3.036, 6.224], [9.241, 5.176, 5.985], [2.995, 10.19, 9.467], [0.132, 2.355, 11.657], [7.18, 6.59, 11.487], [9.753, 3.099, 7.695], [6.765, 8.078, 11.96], [5.626, 4.54, 5.464], [3.855, 8.33, 7.779], [4.02, 8.399, 6.149], [4.667, 7.1, 5.413], [5.421, 1.825, 5.725], [1.115, 1.322, 7.905], [5.367, 9.774, 10.367], [2.792, 3.655, 7.74], [5.012, 0.698, 8.075], [2.661, 8.774, 8.801], [3.067, 4.83, 5.345], [1.083, 5.434, 17.595], [8.626, 5.834, 9.04], [6.107, 7.908, 19.034], [4.425, 5.431, 17.554], [2.732, 1.675, 23.113], [6.549, 5.392, 15.595], [4.432, 9.064, 19.035], [6.299, 5.204, 19.367], [7.982, 8.072, 22.686], [2.73, 5.486, 21.591], [0.982, 8.074, 22.688], [0.982, 2.822, 22.688], [7.982, 6.599, 21.298], [1.395, 2.739, 17.301], [0.981, 9.324, 21.104], [7.175, 10.118, 17.237], [0.982, 1.351, 21.298], [6.233, 6.928, 23.112], [0.982, 4.074, 21.105], [6.346, 6.329, 17.549], [9.73, 9.366, 23.059], [2.652, 6.59, 15.628], [2.767, 5.243, 19.482], [9.85, 2.712, 18.968], [9.731, 1.675, 23.112], [1.151, 0.168, 17.419], [4.482, 8.072, 22.689], [7.981, 1.35, 21.298], [6.122, 1.32, 17.872], [6.231, 5.486, 21.59], [4.394, 9.699, 14.653], [2.73, -0.077, 19.448], [2.782, 8.012, 18.415], [9.592, -0.069, 19.143], [2.731, 6.926, 23.114], [8.15, 5.004, 17.564], [6.231, 0.237, 21.588], [9.732, 6.926, 23.113], [6.284, 2.686, 19.361], [10.87, 8.104, 17.126], [4.48, 4.072, 21.107], [0.78, 9.215, 18.852], [7.981, 9.323, 21.102], [9.772, 6.498, 17.854], [4.48, 9.322, 21.105], [8.056, 7.583, 17.371], [2.729, 9.367, 23.062], [2.731, 0.237, 21.589], [0.982, 6.6, 21.299], [9.732, 0.238, 21.587], [6.231, 1.676, 23.113], [6.231, 4.118, 23.064], [6.213, -0.023, 19.497], [9.771, 5.193, 19.486], [7.981, 2.822, 22.688], [4.482, 1.35, 21.299], [9.9, 3.081, 15.818], [4.481, 6.599, 21.302], [7.979, 4.073, 21.105], [2.728, 4.117, 23.065], [8.049, 3.671, 19.087], [9.732, 5.487, 21.589], [7.896, 9.059, 18.919], [7.866, 2.399, 14.268], [7.216, 9.487, 14.689], [2.846, 1.357, 17.797], [4.487, 3.967, 19.032], [9.731, 4.116, 23.062], [4.528, 2.558, 17.541], [10.074, 1.623, 17.187], [6.232, 9.368, 23.061], [1.118, 3.919, 19.029], [8.258, 4.23, 15.67], [4.482, 2.822, 22.689], [7.826, 2.369, 17.253], [1.091, 1.215, 12.323], [7.727, 0.707, 15.279], [5.806, 1.169, 15.574], [0.39, 9.55, 13.822], [9.53, 5.747, 15.456], [4.749, 6.603, 14.561], [4.254, 1.696, 10.55], [9.209, 8.346, 15.174], [2.129, 9.13, 15.649], [1.242, 4.461, 15.384], [9.39, 0.328, 15.855], [9.694, 7.895, 19.337], [2.785, 2.7, 19.364], [4.469, -0.139, 17.497], [7.436, 1.903, 12.625], [2.779, 6.374, 17.508], [5.861, 9.381, 15.941]]}, "run_times": ["melt and quench of 2 cells with the learned potential PET-MAD, 64 runs (162 atoms): 2,303 to 5,479 s each on 4 vCPUs (AMD EPYC, Intel Xeon).", "r²SCAN relaxation, 128 runs (162 atoms): 106 to 926 s each on 16 vCPUs (AMD EPYC, Intel Xeon).", "HSE06 single point, 4 runs (162 atoms): 407 to 569 s each on 16 vCPUs (AMD EPYC)."]}